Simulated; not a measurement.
{"subject": "A step of wet etching: the Si–N bond of Si(NH₂)₃–NH₂, attacked in water by HF, with 6 further water molecules", "context": "The cluster is a free molecule that stands for one site of silicon nitride, with no lattice to hold it. The etchant is met in dilute HF. Clusters and etchants are crossed systematically, so this needn't be a workable etch, and one step's rate isn't a film's etch rate.", "cluster_smiles": "N[Si:1](N)(N)[NH2:2]", "etchant_smiles": "[FH:3]", "numbered_atoms": "1 is the centre, 2 leaves it, and 3 or an atom like it attacks. Protons on N, O, S and halogens are free to move, so the names are of the starting forms.", "total_charge": 0, "method": {"search": "A learned potential (OrbMol-v2), with a correction for the solvent that we fitted to DFT, searched at random for the complexes, intermediates and saddles, with protons passing directly or by way of the other molecules. It kept only paths on which the named etchant breaks the named bond, though a water may bind the centre too, and which leave the cluster's other bonds whole. So an attack by another of the molecules, on another bond or on a capping group may be faster. Most of that search ran on a quicker network that we taught to copy the potential, which then refined the lowest. All structures are closed shells, so no path by way of radicals, or of the solid's own electrons and holes, was searched.", "structures_and_vibrations": "B3LYP-D4 in PySCF, in a C-PCM continuum of water with SMD's radii (but at least 2 Å for metals), then converged the lowest candidates, followed each saddle downhill to both its ends by relaxations in short steps, and gave the vibrations, by differences of its forces. Its basis is def2-SVP on H to F, and def2-TZVP on heavier atoms without the main groups' f functions, with diffuse functions on N, chalcogens and halogens. Every structure, vibration and energy here is from DFT or beyond. ", "energies": "Final energies are single points by PySCF, in the def2-TZVPD basis with density fitting, in SMD's continuum of water at 25 °C, with SMD18's radii for Br and I and at least 2 Å for each metal. Elements past Kr have def2's scalar-relativistic core potentials, and there is no other relativity, no spin–orbit coupling and no counterpoise correction. The second continuum is C-PCM, with 1.2 times the van der Waals radii (1.32 Å for H, and at least 2.4 Å for metals) and no surface tensions. The values in a vacuum are on the same structures. There most ions with two or more negative charges don't bind their last electrons, which only the basis holds in. CCSD(T) is a composite estimate of its basis limit in a vacuum, with ωB97M-V's solvation energy added: Hartree–Fock in quadruple zeta, MP2's correlation extrapolated from triple and quadruple zeta (both by PySCF), and Psi4's DLPNO-CCSD(T) less its local MP2 in triple zeta, with its normal cut-offs, but for a tight one on pairs and looser ones on triples. The bases are jun-cc-pV(n+d)Z for H, B to F and Al to Cl, cc-pwCVnZ for the d block, and aug-cc-pwCVnZ less its highest diffuse shell for the heavier p block, with core potentials from Cu on. The d block's outer cores and the heavier p block's d shells are correlated, and other cores are frozen. On 14 small reactions of ours, the local approximation was 0.014 eV (0.6% of their mean size) from canonical CCSD(T) on average, and at most 0.04 eV (3%), and bound every complex a little too weakly.", "charges_and_bond_orders": "Charges, Wiberg's bond orders (both in intrinsic atomic orbitals) and frontier levels are ωB97M-V's in SMD. Atoms are numbered by their lines in that point's own structure, and angles are in degrees.", "free_energies": "A free energy adds to each method's energy the zero-point and thermal terms of a rigid rotor and harmonic oscillator, with Grimme's free-rotor entropy for soft modes, at 1 mol/L. Each state is the lowest arrangement that was found for it, with no symmetry number or entropy of conformers, so values are for one bond. Changes of conformer and of hydrogen bonds, the moves of protons away from an intermediate's centre or within the reactants' and products' complexes, and a metal's uptake of water are all taken to be fast.", "barriers_and_rates": "The barrier is the largest rise in free energy along the path, from the separate reactants, their complex, or any intermediate that is reached before that rise's top. B3LYP-D4, with estimated thermal terms, judges which minima off the path are so reached. But where such a minimum seemed deep enough to raise the barrier, and its way in lay within about 30 kJ/mol of that top, ωB97M-V at 25 °C settles it for all methods. Every method's barrier is along the path that is lowest by ωB97M-V, which needn't be its own lowest. Rates are Eyring's, with no tunnelling or recrossing. The continuum is that of pure water at 25 °C at every temperature, which is a rough stand-in for a hot or concentrated bath, and its own entropy is counted in the energy. Bringing molecules together costs a gas's entropy here, so a barrier from the separate reactants probably grows too fast with temperature, by roughly 15 kJ/mol in 100 K, and these rates give no reliable activation energy."}, "known_errors": "These calculations missed their check against measurements, in every method. On 31 measured rates of molecules in water, ωB97M-V's barriers are 13 kJ/mol (17%) off on average, which is over a hundredfold in rate. It orders 49 of 53 clearly different pairs of molecules' rates rightly, but its differences are about as far off as the measured ones are large. Against 19 etch rates of Si, Ge and their compounds, each taken as one site's barrier, it's 27 kJ/mol (30%) off, and orders only 16 of 21 clear pairs rightly, so it doesn't predict selectivities. Its 22 activation energies are 30 kJ/mol (51%) too low on average. No molecule tested an oxidation, fluoride's attack on Si, or any bond of Si or Ge but Si–O, and nothing tested HfO₂, ZrO₂, a low-k film or any III–V compound but AlN. For Si–N bonds, ωB97M-V's barriers are 38 kJ/mol (40%) too low on average against six etch rates of silicon nitride, and they wrongly make it faster than silica in dilute HF. In our own tests, three new searches in place of the one, with an earlier and less thorough way of following them up, moved 102 barriers by 4 kJ/mol (6%) on average, 13 of them by over 10, and by at most 26. Converging and vibrating the structures again in a triple-zeta basis on every atom moved 21 smaller cases' barriers by 1.2 kJ/mol (1.4%) on average, and by at most 4. The forces leave out the grid's response. Adding it, on a finer grid, moved 34 structures' free energies by 0.3 kJ/mol on average (0.4% of a typical barrier), and by at most 3.", "separate_reactants": {"about": "The zero of every level is the cluster alone at 1 mol/L, and the etchant together with its waters at 1 mol/L, each in the continuum.", "cluster": {"centre": "Si2", "centre's_charge": 1.73, "centre's_neighbours": [{"atoms": "Si2–N5", "group": "NH₂, which leaves", "length_ang": 1.724, "bond_order": 0.8, "charge": -1.06, "hydrogen_bonds_accepted": 0}, {"atoms": "Si2–N1", "group": "NH₂", "length_ang": 1.724, "bond_order": 0.8, "charge": -1.06, "hydrogen_bonds_accepted": 0, "angle_from_the_leaving_atom": 103}, {"atoms": "Si2–N3", "group": "NH₂", "length_ang": 1.724, "bond_order": 0.8, "charge": -1.06, "hydrogen_bonds_accepted": 0, "angle_from_the_leaving_atom": 103}, {"atoms": "Si2–N4", "group": "NH₂", "length_ang": 1.724, "bond_order": 0.8, "charge": -1.06, "hydrogen_bonds_accepted": 0, "angle_from_the_leaving_atom": 123}], "highest_filled_eV": -9.204, "lowest_empty_eV": 0.841}, "etchant_with_its_waters": {"molecules": "HF + 6 H₂O", "highest_filled_eV": -11.589}}, "mechanism": "associative: the centre takes a new group, and the bond breaks afterwards", "lowest_path_found": [{"point": "the reactants' complex", "molecules": "SiH₉N₄⁺ + F⁻ + 6 H₂O", "free_energy_at_25_C_kJ_per_mol": {"ωB97M-V": -13.0, "PBE0-D3(BJ)": -16.9, "r²SCAN-D4": -18.7, "LC-ωPBE-D3(BJ)": -12.0, "ωB97M-V in C-PCM": -1.8}, "energy_without_thermal_terms_by_ωB97M-V_kJ_per_mol": -85.5, "centre": "Si2", "centre's_charge": 1.77, "centre's_neighbours": [{"atoms": "Si2–N5", "group": "NH₃, which leaves", "length_ang": 1.835, "bond_order": 0.55, "charge": -0.81, "hydrogen_bonds_accepted": 0}, {"atoms": "Si2–N1", "group": "NH₂", "length_ang": 1.687, "bond_order": 0.89, "charge": -1.04, "hydrogen_bonds_accepted": 0, "angle_from_the_leaving_atom": 114}, {"atoms": "Si2–N3", "group": "NH₂", "length_ang": 1.697, "bond_order": 0.87, "charge": -1.05, "hydrogen_bonds_accepted": 0, "angle_from_the_leaving_atom": 100}, {"atoms": "Si2–N4", "group": "NH₂", "length_ang": 1.719, "bond_order": 0.79, "charge": -1.03, "hydrogen_bonds_accepted": 1, "angle_from_the_leaving_atom": 101}]}, {"point": "saddle 1", "what": "Between the two ends of its descents, Si2–F6 forms.", "unstable_mode_per_cm": "154i", "that_mode_mostly_changes": ["Si2–F6"], "free_energy_at_25_C_kJ_per_mol": {"ωB97M-V": 12.0, "PBE0-D3(BJ)": 11.4, "r²SCAN-D4": 6.5, "LC-ωPBE-D3(BJ)": 11.8, "ωB97M-V in C-PCM": 31.4}, "energy_without_thermal_terms_by_ωB97M-V_kJ_per_mol": -65.4, "centre": "Si2", "centre's_charge": 1.76, "centre's_neighbours": [{"atoms": "Si2–N5", "group": "NH₃, which leaves", "length_ang": 1.841, "bond_order": 0.56, "charge": -0.78, "hydrogen_bonds_accepted": 0}, {"atoms": "Si2–N1", "group": "NH₂", "length_ang": 1.715, "bond_order": 0.82, "charge": -1.0, "hydrogen_bonds_accepted": 1, "angle_from_the_leaving_atom": 112}, {"atoms": "Si2–N3", "group": "NH₂", "length_ang": 1.749, "bond_order": 0.75, "charge": -1.01, "hydrogen_bonds_accepted": 1, "angle_from_the_leaving_atom": 97}, {"atoms": "Si2–N4", "group": "NH₂", "length_ang": 1.715, "bond_order": 0.82, "charge": -1.01, "hydrogen_bonds_accepted": 1, "angle_from_the_leaving_atom": 109}, {"atoms": "Si2–F6", "group": "F", "length_ang": 2.383, "bond_order": 0.15, "charge": -0.69, "hydrogen_bonds_accepted": 2, "angle_from_the_leaving_atom": 75}]}, {"point": "intermediate 1", "what": "an adduct", "molecules": "SiH₉N₄F + 6 H₂O", "free_energy_at_25_C_kJ_per_mol": {"ωB97M-V": -47.6, "PBE0-D3(BJ)": -47.1, "r²SCAN-D4": -52.5, "LC-ωPBE-D3(BJ)": -45.8, "ωB97M-V in C-PCM": -35.0}, "energy_without_thermal_terms_by_ωB97M-V_kJ_per_mol": -129.7, "note": "It's the same molecule as intermediate 2, but for its conformer and any protons away from the centre, with a like group named as the one that leaves. So no saddle need be crossed between them.", "centre": "Si2", "centre's_charge": 1.77, "centre's_neighbours": [{"atoms": "Si2–N5", "group": "NH₃, which leaves", "length_ang": 2.002, "bond_order": 0.42, "charge": -0.78, "hydrogen_bonds_accepted": 0}, {"atoms": "Si2–N1", "group": "NH₂", "length_ang": 1.757, "bond_order": 0.73, "charge": -1.0, "hydrogen_bonds_accepted": 1, "angle_from_the_leaving_atom": 88}, {"atoms": "Si2–N3", "group": "NH₂", "length_ang": 1.755, "bond_order": 0.74, "charge": -1.0, "hydrogen_bonds_accepted": 1, "angle_from_the_leaving_atom": 88}, {"atoms": "Si2–N4", "group": "NH₂", "length_ang": 1.757, "bond_order": 0.73, "charge": -1.0, "hydrogen_bonds_accepted": 1, "angle_from_the_leaving_atom": 89}, {"atoms": "Si2–F6", "group": "F", "length_ang": 1.721, "bond_order": 0.48, "charge": -0.66, "hydrogen_bonds_accepted": 0, "angle_from_the_leaving_atom": 180}]}, {"point": "saddle 2", "what": "Between the two ends of its descents, Si2–N5 breaks.", "unstable_mode_per_cm": "82i", "that_mode_mostly_changes": ["Si2–N5"], "free_energy_at_25_C_kJ_per_mol": {"ωB97M-V": -28.2, "PBE0-D3(BJ)": -22.3, "r²SCAN-D4": -28.6, "LC-ωPBE-D3(BJ)": -22.0, "ωB97M-V in C-PCM": -15.6}, "energy_without_thermal_terms_by_ωB97M-V_kJ_per_mol": -91.6, "centre": "Si2", "centre's_charge": 1.81, "centre's_neighbours": [{"atoms": "Si2–N5", "group": "NH₃, which leaves", "length_ang": 2.588, "bond_order": 0.17, "charge": -0.82, "hydrogen_bonds_accepted": 0}, {"atoms": "Si2–N1", "group": "NH₂", "length_ang": 1.728, "bond_order": 0.78, "charge": -1.01, "hydrogen_bonds_accepted": 1, "angle_from_the_leaving_atom": 79}, {"atoms": "Si2–N3", "group": "NH₂", "length_ang": 1.721, "bond_order": 0.79, "charge": -1.0, "hydrogen_bonds_accepted": 1, "angle_from_the_leaving_atom": 79}, {"atoms": "Si2–N4", "group": "NH₂", "length_ang": 1.751, "bond_order": 0.74, "charge": -1.01, "hydrogen_bonds_accepted": 1, "angle_from_the_leaving_atom": 179}, {"atoms": "Si2–F6", "group": "F", "length_ang": 1.636, "bond_order": 0.59, "charge": -0.59, "hydrogen_bonds_accepted": 0, "angle_from_the_leaving_atom": 76}]}, {"point": "the products' complex", "molecules": "SiH₈N₃OF + NH₃ + 5 H₂O", "free_energy_at_25_C_kJ_per_mol": {"ωB97M-V": -97.2, "PBE0-D3(BJ)": -95.0, "r²SCAN-D4": -108.4, "LC-ωPBE-D3(BJ)": -97.6, "ωB97M-V in C-PCM": -81.9}, "energy_without_thermal_terms_by_ωB97M-V_kJ_per_mol": -167.1, "centre": "Si2", "centre's_charge": 1.81, "centre's_neighbours": [{"atoms": "Si2–N5", "group": "NH₃, which leaves", "length_ang": 5.829, "bond_order": 0, "charge": -0.84, "hydrogen_bonds_accepted": 1}, {"atoms": "Si2–N1", "group": "NH₂", "length_ang": 1.735, "bond_order": 0.77, "charge": -1.02, "hydrogen_bonds_accepted": 1}, {"atoms": "Si2–N3", "group": "NH₃", "length_ang": 1.963, "bond_order": 0.44, "charge": -0.77, "hydrogen_bonds_accepted": 0}, {"atoms": "Si2–N4", "group": "NH₃", "length_ang": 1.99, "bond_order": 0.42, "charge": -0.76, "hydrogen_bonds_accepted": 0}, {"atoms": "Si2–F6", "group": "F", "length_ang": 1.657, "bond_order": 0.56, "charge": -0.61, "hydrogen_bonds_accepted": 0}, {"atoms": "Si2–O9", "group": "O", "length_ang": 1.6, "bond_order": 0.9, "charge": -1.05, "hydrogen_bonds_accepted": 3}], "imaginary_modes_counted_as_real_per_cm": ["13i"]}], "barrier": {"at_25_C_kJ_per_mol": {"ωB97M-V": 25.0, "PBE0-D3(BJ)": 28.2, "r²SCAN-D4": 25.9, "LC-ωPBE-D3(BJ)": 26.7, "ωB97M-V in C-PCM": 33.2}, "range_over_the_methods_kJ_per_mol": 8.2, "that_range_as_percent_of_ωB97M-V's_barrier": 33, "by_ωB97M-V_it_runs": "from the reactants' complex to saddle 1", "its_parts_by_ωB97M-V_kJ_per_mol": {"energy_in_a_vacuum": 60.7, "the_continuum": -40.6, "zero_point_energy": 2.3, "thermal_enthalpy": -2.9, "minus_T_times_entropy": 5.5}, "the_same_rise_by_the_structures'_B3LYP-D4_kJ_per_mol": 34.0}, "rates": [{"celsius": 25, "barrier_by_ωB97M-V_kJ_per_mol": 25.0, "log10_of_the_rate_per_second_with_1_mol_per_L_of_etchant": {"ωB97M-V": 8.4, "PBE0-D3(BJ)": 7.8, "r²SCAN-D4": 8.3, "LC-ωPBE-D3(BJ)": 8.1, "ωB97M-V in C-PCM": 7.0}, "log10_of_the_dilute_rate_constant_from_the_separate_reactants_by_ωB97M-V_L_per_mol_s": "so high that the reactants' meeting would limit it"}, {"celsius": 80, "barrier_by_ωB97M-V_kJ_per_mol": 26.1, "log10_of_the_rate_per_second_with_1_mol_per_L_of_etchant": {"ωB97M-V": 9.0, "PBE0-D3(BJ)": 8.5, "r²SCAN-D4": 9.0, "LC-ωPBE-D3(BJ)": 9.1, "ωB97M-V in C-PCM": 6.6}}], "another_path": {"mechanism": "associative: the centre takes a new group, and the bond breaks afterwards", "points": ["the reactants' complex", {"point": "saddle 3", "what": "Between the two ends of its descents, Si2–F6 forms.", "unstable_mode_per_cm": "160i", "that_mode_mostly_changes": ["Si2–F6"], "free_energy_at_25_C_kJ_per_mol": {"ωB97M-V": 15.4, "PBE0-D3(BJ)": 17.7, "r²SCAN-D4": 13.3, "LC-ωPBE-D3(BJ)": 16.7, "ωB97M-V in C-PCM": 34.2}, "energy_without_thermal_terms_by_ωB97M-V_kJ_per_mol": -59.6, "centre": "Si2", "centre's_charge": 1.76, "centre's_neighbours": [{"atoms": "Si2–N5", "group": "NH₂, which leaves", "length_ang": 1.727, "bond_order": 0.81, "charge": -0.99, "hydrogen_bonds_accepted": 1}, {"atoms": "Si2–N1", "group": "NH₃", "length_ang": 1.844, "bond_order": 0.55, "charge": -0.79, "hydrogen_bonds_accepted": 0, "angle_from_the_leaving_atom": 110}, {"atoms": "Si2–N3", "group": "NH₂", "length_ang": 1.727, "bond_order": 0.8, "charge": -0.99, "hydrogen_bonds_accepted": 1, "angle_from_the_leaving_atom": 127}, {"atoms": "Si2–N4", "group": "NH₂", "length_ang": 1.729, "bond_order": 0.8, "charge": -1.06, "hydrogen_bonds_accepted": 0, "angle_from_the_leaving_atom": 102}, {"atoms": "Si2–F6", "group": "F", "length_ang": 2.335, "bond_order": 0.16, "charge": -0.7, "hydrogen_bonds_accepted": 2, "angle_from_the_leaving_atom": 79}]}, {"point": "intermediate 2", "what": "an adduct", "molecules": "SiH₉N₄F + 6 H₂O", "free_energy_at_25_C_kJ_per_mol": {"ωB97M-V": -49.7, "PBE0-D3(BJ)": -49.8, "r²SCAN-D4": -54.4, "LC-ωPBE-D3(BJ)": -48.8, "ωB97M-V in C-PCM": -36.6}, "energy_without_thermal_terms_by_ωB97M-V_kJ_per_mol": -130.2, "note": "It's the same molecule as intermediate 1, but for its conformer and any protons away from the centre, with a like group named as the one that leaves. So no saddle need be crossed between them.", "centre": "Si2", "centre's_charge": 1.77, "centre's_neighbours": [{"atoms": "Si2–N5", "group": "NH₂, which leaves", "length_ang": 1.759, "bond_order": 0.73, "charge": -1.0, "hydrogen_bonds_accepted": 1}, {"atoms": "Si2–N1", "group": "NH₃", "length_ang": 1.998, "bond_order": 0.42, "charge": -0.78, "hydrogen_bonds_accepted": 0, "angle_from_the_leaving_atom": 89}, {"atoms": "Si2–N3", "group": "NH₂", "length_ang": 1.757, "bond_order": 0.73, "charge": -1.0, "hydrogen_bonds_accepted": 1, "angle_from_the_leaving_atom": 118}, {"atoms": "Si2–N4", "group": "NH₂", "length_ang": 1.755, "bond_order": 0.74, "charge": -1.0, "hydrogen_bonds_accepted": 1, "angle_from_the_leaving_atom": 123}, {"atoms": "Si2–F6", "group": "F", "length_ang": 1.721, "bond_order": 0.48, "charge": -0.66, "hydrogen_bonds_accepted": 0, "angle_from_the_leaving_atom": 92}]}, "intermediate 1", "saddle 2", "the products' complex"], "barrier_at_25_C_kJ_per_mol": {"ωB97M-V": 28.4, "PBE0-D3(BJ)": 34.6, "r²SCAN-D4": 32.0, "LC-ωPBE-D3(BJ)": 28.7, "ωB97M-V in C-PCM": 36.0}}, "net_reaction": {"about": "That bond's reaction with the neutral reagent, between separate molecules in the continuum with no explicit water, each at 1 mol/L but for water, which is pure. Against eight measured equilibria, ωB97M-V's net reactions are 28 kJ/mol (109%) too favourable for the four in which HF replaces a borate's OH, and 6 (47%) off on average for the rest. Against the NBS tables (Wagman et al., J. Phys. Chem. Ref. Data 11, Suppl. 2, 1982), ωB97M-V in SMD hydrates a lone HF 14 kJ/mol (43%) too weakly, and a water 4 kJ/mol (16%) too strongly, which by itself makes the side with HF too high.", "smiles": "F + N[Si](N)(N)N >> N + N[Si](N)(N)F", "free_energy_at_25_C_kJ_per_mol": {"ωB97M-V": -97.4, "PBE0-D3(BJ)": -93.3, "r²SCAN-D4": -100.8, "LC-ωPBE-D3(BJ)": -94.6, "CCSD(T)": -95.3, "ωB97M-V in C-PCM": -98.0}, "energy_without_thermal_terms_by_ωB97M-V_kJ_per_mol": -91.0}, "other_saddles_or_held_points": {"about": "These are the structures' own B3LYP-D4 energies, with no thermal terms, above the reactants' complex. None is on the paths above.", "list": [{"between": ["an adduct", "an adduct"], "is_a_saddle": true, "energy_kJ_per_mol": -3.1, "changing_bonds_ang": ["N–H 1.33", "O–H 1.18"]}, {"between": ["the products' complex", "an adduct"], "is_a_saddle": true, "energy_kJ_per_mol": 13.4, "changing_bonds_ang": ["Si–N 2.89"]}, {"between": ["an adduct", "an adduct"], "is_a_saddle": true, "energy_kJ_per_mol": 19.8, "changing_bonds_ang": ["Si–F 2.39"]}, {"between": ["an adduct", "an adduct"], "is_a_saddle": true, "energy_kJ_per_mol": 26.8, "changing_bonds_ang": ["N–H 1.32", "F–H 1.12"]}, {"between": ["an adduct", "an adduct"], "is_a_saddle": true, "energy_kJ_per_mol": 31.3, "changing_bonds_ang": ["F–H 1.26", "O–H 1.27", "O–H 1.11", "O–H 1.15"]}, {"between": ["the reactants' complex", "an adduct"], "is_a_saddle": true, "energy_kJ_per_mol": 39.3, "changing_bonds_ang": ["Si–O 2.66"]}]}, "starts_in_the_search": 8477, "series": ["Si–NH₂, with NH₂ or OH on the centre, in which what changes is the number of OH groups on the centre", "Si–NH₂, with NH₂ or F on the centre, in which what changes is the number of F groups on the centre", "Si–NH₂, with NH₂ or NHSiH₃ on the centre, in which what changes is the number of NHSiH₃ groups on the centre", "Si(NH₂)₃ bound to N, in which what changes is the group that leaves", "Si(NH₂)₃–NH₂ with each etchant"], "structures_ang": {"the separate cluster": ["N -1.198 -1.166 0.421", "Si 0.000 -0.001 -0.001", "N 0.064 1.573 0.702", "N -0.334 0.322 -1.661", "N 1.466 -0.730 0.536", "H -1.166 -1.616 1.333", "H -2.162 -1.032 0.125", "H -0.646 2.262 0.464", "H 0.356 1.682 1.670", "H -0.529 -0.448 -2.296", "H 0.169 1.063 -2.143", "H 2.333 -0.197 0.517", "H 1.647 -1.711 0.332"], "the reactants' complex": ["N -1.568 0.195 3.025", "Si -1.352 -0.381 1.454", "N -2.151 -1.867 1.272", "N -1.560 0.956 0.394", "N 0.372 -0.883 1.075", "F 0.752 -1.502 -1.511", "O -0.800 0.338 -2.520", "O 1.006 2.434 -2.217", "O 2.531 1.045 1.096", "O 0.526 2.903 0.519", "O -1.064 -3.401 -1.203", "O 2.726 0.319 -1.511", "H -1.355 1.152 3.293", "H -1.657 -0.424 3.827", "H -3.136 -1.948 1.514", "H -1.902 -2.487 0.496", "H -2.417 1.493 0.531", "H -1.438 0.782 -0.609", "H 0.650 -1.701 1.629", "H 1.080 -0.145 1.262", "H 2.055 -0.406 -1.540", "H -0.229 -0.416 -2.210", "H -1.178 0.058 -3.366", "H 0.310 1.766 -2.411", "H 0.831 2.700 -1.285", "H 3.361 1.027 1.595", "H 2.752 0.767 0.167", "H 1.290 2.372 0.830", "H -0.229 2.263 0.551", "H -0.600 -4.231 -1.020", "H -0.346 -2.735 -1.351", "H 2.228 1.105 -1.838", "H 0.510 -1.150 0.060"], "saddle 1": ["N 0.377 0.390 -1.891", "Si 0.952 -0.453 -0.512", "N 0.858 -2.120 -1.030", "N 2.497 -0.243 0.203", "N -0.312 -0.547 0.824", "F 0.797 1.774 0.321", "O -1.689 -2.964 -1.841", "O -2.903 -1.070 -0.231", "O 2.249 -0.500 3.093", "O 1.325 2.151 2.857", "O -2.371 1.221 -1.678", "O -1.490 3.021 0.252", "H 0.673 1.358 -1.996", "H 0.445 -0.105 -2.780", "H 1.423 -2.343 -1.853", "H 1.081 -2.818 -0.317", "H 2.844 0.705 0.329", "H 3.236 -0.861 -0.131", "H -0.088 -1.276 1.511", "H -0.357 0.343 1.331", "H -1.277 -0.756 0.464", "H -1.771 -2.768 -2.786", "H -0.771 -2.656 -1.591", "H 1.894 0.412 3.177", "H -2.590 -1.772 -0.849", "H 2.388 -0.573 2.121", "H 0.481 2.387 3.270", "H 1.120 2.047 1.888", "H -2.864 -0.240 -0.765", "H -2.217 1.909 -0.989", "H -1.457 0.876 -1.832", "H -0.605 2.562 0.299", "H -1.880 2.910 1.131"], "intermediate 1": ["N -1.136 2.225 -1.263", "Si -0.720 1.357 0.207", "N 0.252 2.044 1.496", "N -1.194 -0.330 0.328", "N 0.985 0.790 -0.675", "F -2.183 1.837 0.977", "O 1.231 -0.042 3.127", "O -2.097 0.207 -2.953", "O 0.372 -1.124 -2.994", "O 0.725 -2.761 -0.732", "O 2.320 -1.302 0.993", "O -1.090 -1.522 2.832", "H -0.384 2.604 -1.837", "H -1.859 2.937 -1.163", "H 1.162 2.436 1.255", "H 0.878 0.726 2.596", "H -2.201 -0.470 0.242", "H -0.728 -1.012 -0.268", "H 1.534 0.137 -0.095", "H 1.600 1.582 -0.883", "H -0.233 2.702 2.105", "H 0.447 -0.632 3.203", "H -0.538 -0.748 -2.987", "H -2.289 0.602 -3.816", "H -1.803 0.971 -2.375", "H 0.420 -1.741 -2.231", "H 0.822 0.302 -1.568", "H 1.154 -3.605 -0.938", "H 1.333 -2.308 -0.101", "H 3.276 -1.422 1.095", "H 1.999 -0.881 1.836", "H -1.114 -1.099 1.921", "H -0.941 -2.465 2.665"], "saddle 2": ["N -1.253 0.801 -1.716", "Si -0.400 -0.685 -1.490", "N 0.251 -1.165 0.029", "N 1.075 -0.391 -2.388", "N -2.569 -1.140 -0.155", "F -1.096 -1.945 -2.270", "O 1.577 2.197 1.204", "O -1.138 0.080 2.798", "O 2.591 1.674 -1.302", "O -1.169 2.066 0.781", "O 1.688 0.079 2.906", "O 0.588 -3.984 0.039", "H -0.859 1.432 -2.415", "H -2.264 0.767 -1.826", "H -0.320 -1.048 0.864", "H 1.952 2.018 0.308", "H 1.761 -1.147 -2.348", "H 0.946 -0.152 -3.373", "H -2.536 -2.081 0.244", "H -3.382 -1.120 -0.775", "H 1.188 -0.809 0.218", "H 0.603 2.234 1.062", "H 2.024 0.958 -1.716", "H -1.245 0.782 2.122", "H -0.165 0.032 2.928", "H 2.497 2.440 -1.888", "H -2.768 -0.500 0.617", "H -1.727 2.858 0.762", "H -1.223 1.668 -0.133", "H 1.730 0.857 2.289", "H 2.068 0.397 3.738", "H 1.093 -4.180 0.842", "H 0.483 -2.996 0.044"], "the products' complex": ["N 2.204 1.294 -0.916", "Si 0.768 1.711 -0.037", "N 1.574 1.040 1.623", "N 0.070 2.618 -1.665", "N -2.651 -2.998 0.306", "F 0.704 3.200 0.687", "O 1.918 -1.897 1.474", "O -1.639 0.163 2.419", "O -0.525 0.779 0.095", "O -0.192 -1.844 -0.209", "O 1.673 -1.274 -2.208", "O -2.716 0.725 -1.367", "H 3.057 1.052 -0.414", "H 2.446 1.792 -1.770", "H 0.922 1.165 2.404", "H 2.442 1.513 1.890", "H 0.648 3.397 -1.999", "H -0.037 1.967 -2.448", "H -3.172 -2.395 0.948", "H -2.614 -3.923 0.741", "H -3.227 -3.094 -0.534", "H 2.682 -2.152 0.936", "H 1.138 -1.979 0.864", "H -1.207 0.397 1.545", "H -1.298 -0.718 2.629", "H 1.879 -0.403 -1.794", "H -3.436 0.855 -0.734", "H -1.072 -2.288 -0.029", "H 1.775 0.024 1.577", "H 0.977 -1.634 -1.616", "H -0.862 3.001 -1.483", "H -0.351 -0.862 -0.101", "H -1.879 0.768 -0.813"], "saddle 3": ["N 0.444 -0.590 -0.401", "Si -0.843 0.179 0.672", "N -0.129 0.744 2.140", "N -1.730 -1.203 1.214", "N -2.016 0.998 -0.295", "F 0.396 2.002 -0.098", "O 2.952 1.822 0.590", "O 2.061 -2.474 1.106", "O 0.358 2.178 -2.744", "O -1.882 0.365 -3.010", "O -0.747 -2.073 -2.595", "O 2.452 -0.220 2.579", "H 1.018 -1.277 0.133", "H 1.079 0.102 -0.809", "H 0.166 1.719 2.138", "H -0.677 0.549 2.978", "H -2.300 -1.716 0.544", "H -1.281 -1.859 1.850", "H -2.981 0.857 0.005", "H -1.842 1.989 -0.452", "H 0.378 2.141 -1.754", "H 0.015 -1.132 -1.180", "H 2.933 1.149 1.298", "H 2.284 -1.767 1.759", "H 1.503 -3.099 1.593", "H -0.393 1.603 -2.985", "H 2.001 1.920 0.330", "H -2.025 0.564 -2.041", "H -2.718 0.570 -3.453", "H -1.408 -2.702 -2.271", "H -1.263 -1.275 -2.865", "H 2.689 -0.153 3.516", "H 1.504 0.089 2.510"], "intermediate 2": ["N 1.304 0.415 -0.085", "Si -0.179 0.952 1.142", "N -1.148 -0.371 0.511", "N -0.226 2.497 0.312", "N 0.886 0.627 2.504", "F -1.467 1.412 2.188", "O -3.214 0.247 -1.243", "O 0.308 0.249 -2.903", "O -1.468 2.176 -2.200", "O 1.839 -2.510 0.333", "O 0.895 -2.134 2.861", "O 0.195 -2.420 -1.956", "H 2.118 1.031 -0.006", "H 1.639 -0.542 0.099", "H -1.781 -0.775 1.200", "H -0.674 -1.133 0.029", "H -0.722 3.239 0.803", "H 0.650 2.875 -0.046", "H 1.890 0.758 2.379", "H 0.611 1.059 3.385", "H 1.021 0.430 -1.077", "H -3.302 -0.523 -1.825", "H -0.023 -2.433 2.952", "H -0.339 0.988 -2.750", "H 0.855 0.520 -3.654", "H -1.057 2.338 -1.305", "H -2.205 1.557 -1.992", "H -2.459 0.017 -0.623", "H 2.684 -2.982 0.367", "H 0.837 -1.135 2.784", "H 1.506 -2.478 1.266", "H 0.784 -2.456 -1.174", "H 0.241 -1.494 -2.274"]}, "run_times": ["search by a learned potential (OrbMol-v2) plus a model of solvation (33 atoms): 947 s on 32 vCPUs (AMD EPYC).", "convergence of saddles, with the descents to their ends, by B3LYP-D4 in C-PCM water, in PySCF, 9 runs (33 atoms): 225 to 980 s each on 8 vCPUs (AMD EPYC, Intel Xeon).", "relaxation of the lowest candidates by B3LYP-D4 in C-PCM water, in PySCF, 4 runs (33 atoms): 344 to 548 s each on 8 vCPUs (AMD EPYC, Intel Xeon).", "vibrations by B3LYP-D4 in C-PCM water, in PySCF, 7 runs (33 atoms): 708 to 1,187 s each on 32 vCPUs (AMD EPYC, Intel Xeon).", "def2-TZVPD single points in PySCF, in four functionals in SMD water, and in ωB97M-V also in C-PCM and a vacuum, 12 runs (33 atoms): 595 to 831 s each on 8 vCPUs (AMD EPYC, Intel Xeon).", "search by a learned potential (OrbMol-v2) plus a model of solvation, 3 runs (11 to 20 atoms): 122 to 680 s each on 16 vCPUs (AMD EPYC, Intel Xeon).", "relaxation of the lowest candidates by B3LYP-D4 in C-PCM water, in PySCF, 5 runs (2 to 20 atoms): 12 to 271 s each on 4 vCPUs (AMD EPYC, Intel Xeon).", "vibrations by B3LYP-D4 in C-PCM water, in PySCF, 4 runs (2 to 13 atoms): 7 to 189 s each on 4 vCPUs (AMD EPYC).", "vibrations by B3LYP-D4 in C-PCM water, in PySCF (20 atoms): 299 s on 16 vCPUs (Intel Xeon).", "search by a learned potential (OrbMol-v2) plus a model of solvation, 2 runs (2 to 4 atoms): 11 to 14 s each on 4 vCPUs (AMD EPYC).", "def2-TZVPD single points in PySCF, in four functionals in SMD water, and in ωB97M-V also in C-PCM and a vacuum, 5 runs (2 to 20 atoms): 11 to 288 s each on 4 vCPUs (AMD EPYC)."]}